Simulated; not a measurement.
{"formula": "C12H12CuN10O6", "space_group": "P-1", "property": "electric field gradients and quadrupole couplings", "method": {"name": "r²SCAN+rVV10", "program": "dft", "known_error": "In our tests on 74 crystals, none a known magnet or with a U, 83 quadrupole couplings lay typically 10% from the measured ones, but small ones can be far off, and in four salts with nearly degenerate d orbitals Fe's Mössbauer splittings were mostly 1.6 to 3 times too large."}, "notes": ["The gradients are for atoms at rest. Vzz is the tensor's principal value of largest size. A coupling is the size of eQVzz/h, for the isotope's tabulated quadrupole moment Q (Stone, IAEA, INDC(NDS)-0833, 2021). A site's number counts its element's sites in the structure's order.", "The gradients are those of the magnetic state, whose order, uneven filling of the orbitals or slight distortion can give a site a gradient or an asymmetry that the structure's symmetry forbids. Where it makes a site's atoms differ, the largest is given. An NQR line leaves out the hyperfine field of that order, which would split it.", "Our tests had no ²H, and no ¹⁴N in a molecule. Where water or a CH₃, NH₃ or NH₄ group turns, a measured coupling is an average, and can be far smaller.", "The remaining notes are on the crystal's structure and ground state.", "Without a U, the gap in r²SCAN+rVV10 of a compound with moments on an open d shell can be several times too narrow.", "r²SCAN+rVV10 can choose the wrong magnetic order, or give one to a crystal that really has none."], "caution": "Some of these results are doubtful; see the notes after them.", "structure": {"cell": {"a": 7.113, "b": 7.863, "c": 7.891, "alpha": 85.44, "beta": 68.88, "gamma": 76.95}, "sites": [["Cu", "1a", 0, 0, 0], ["C", "2i", 0.0535, 0.2553, 0.4967], ["C", "2i", 0.1138, 0.6817, 0.5581], ["C", "2i", 0.1254, 0.7581, 0.7055], ["C", "2i", 0.1891, 0.0515, 0.2527], ["C", "2i", 0.2079, 0.1189, 0.401], ["C", "2i", 0.3128, 0.6991, 0.758], ["O", "2i", 0.1456, 0.3515, 0.8815], ["O", "2i", 0.2573, 0.0727, 0.8184], ["O", "2i", 0.4522, 0.2545, 0.6869], ["N", "2i", 0.0249, 0.1106, 0.2023], ["N", "2i", 0.2683, 0.7384, 0.9502], ["N", "2i", 0.2759, 0.612, 0.0508], ["N", "2i", 0.2804, 0.5078, 0.1577], ["N", "2i", 0.2841, 0.2313, 0.7969], ["H", "2i", 0.0621, 0.3143, 0.6124], ["H", "2i", 0.2371, 0.5755, 0.4867], ["H", "2i", 0.3063, 0.9464, 0.1719], ["H", "2i", 0.3404, 0.0627, 0.4392], ["H", "2i", 0.374, 0.5602, 0.7296], ["H", "2i", 0.4298, 0.7709, 0.6769]], "relaxed_in": "r²SCAN+rVV10", "starting_structure": "a measured one from the Crystallography Open Database"}, "values": {"sites": {"Cu": {"Vzz_1e21_V_per_m2": -11.0, "asymmetry": 0.22, "Vzz_axis": "at 89° to its shortest bond (to N)", "isotope": "63Cu", "quadrupole_coupling_size_MHz": 58.7, "highest_NQR_line_MHz": 29.6}, "C1": {"Vzz_1e21_V_per_m2": 3.91, "asymmetry": 0.05}, "C2": {"Vzz_1e21_V_per_m2": 2.79, "asymmetry": 0.14}, "C3": {"Vzz_1e21_V_per_m2": 2.7, "asymmetry": 0.88}, "C4": {"Vzz_1e21_V_per_m2": -2.96, "asymmetry": 0.99}, "C5": {"Vzz_1e21_V_per_m2": 2.99, "asymmetry": 0.05}, "C6": {"Vzz_1e21_V_per_m2": 3.83, "asymmetry": 0.45}, "O1": {"Vzz_1e21_V_per_m2": -21.0, "asymmetry": 0.96, "isotope": "17O", "quadrupole_coupling_size_MHz": 13.0, "highest_NQR_line_MHz": 3.46}, "O2": {"Vzz_1e21_V_per_m2": 21.8, "asymmetry": 0.33, "isotope": "17O", "quadrupole_coupling_size_MHz": 13.5, "highest_NQR_line_MHz": 3.97}, "O3": {"Vzz_1e21_V_per_m2": 21.1, "asymmetry": 0.92, "isotope": "17O", "quadrupole_coupling_size_MHz": 13.0, "highest_NQR_line_MHz": 3.49}, "N1": {"Vzz_1e21_V_per_m2": -5.23, "asymmetry": 0.1, "isotope": "14N", "quadrupole_coupling_size_MHz": 2.59, "highest_NQR_line_MHz": 2.0}, "N2": {"Vzz_1e21_V_per_m2": 9.94, "asymmetry": 0.52, "isotope": "14N", "quadrupole_coupling_size_MHz": 4.91, "highest_NQR_line_MHz": 4.32}, "N3": {"Vzz_1e21_V_per_m2": 1.43, "asymmetry": 0.84, "isotope": "14N", "quadrupole_coupling_size_MHz": 0.705, "highest_NQR_line_MHz": 0.676}, "N4": {"Vzz_1e21_V_per_m2": 5.05, "asymmetry": 0.41, "isotope": "14N", "quadrupole_coupling_size_MHz": 2.5, "highest_NQR_line_MHz": 2.13}, "N5": {"Vzz_1e21_V_per_m2": 0.88, "asymmetry": 0.1, "isotope": "14N", "quadrupole_coupling_size_MHz": 0.433, "highest_NQR_line_MHz": 0.336}, "H1": {"Vzz_1e21_V_per_m2": 2.83, "asymmetry": 0.04, "isotope": "2H", "quadrupole_coupling_size_MHz": 0.195, "highest_NQR_line_MHz": 0.149}, "H2": {"Vzz_1e21_V_per_m2": 2.86, "asymmetry": 0.07, "isotope": "2H", "quadrupole_coupling_size_MHz": 0.198, "highest_NQR_line_MHz": 0.152}, "H3": {"Vzz_1e21_V_per_m2": 2.8, "asymmetry": 0.07, "isotope": "2H", "quadrupole_coupling_size_MHz": 0.194, "highest_NQR_line_MHz": 0.148}, "H4": {"Vzz_1e21_V_per_m2": 2.87, "asymmetry": 0.04, "isotope": "2H", "quadrupole_coupling_size_MHz": 0.199, "highest_NQR_line_MHz": 0.151}, "H5": {"Vzz_1e21_V_per_m2": 2.58, "asymmetry": 0.11, "isotope": "2H", "quadrupole_coupling_size_MHz": 0.179, "highest_NQR_line_MHz": 0.139}, "H6": {"Vzz_1e21_V_per_m2": 2.71, "asymmetry": 0.06, "isotope": "2H", "quadrupole_coupling_size_MHz": 0.187, "highest_NQR_line_MHz": 0.143}}}, "ground_state": {"method": "r²SCAN+rVV10", "program": "dft", "energy_above_hull_meV_per_atom": 492, "magnetic_order": "ferromagnetic", "kind_of_order_is_decided_in_this_method": false}, "notes_on_the_results": {"notes": ["By Löwdin's projections, Cu's d orbitals hold 9.31 electrons, and dxy + dx²−y² − (dxz + dyz)/2 − dz² is −0.55, with z along the axis of Vzz. These counts move charge from anions to cations, so they compare only between sites with like neighbours, and to about 0.03 electron. A positive imbalance makes Vzz more positive, but uneven p orbitals, which aren't counted, often outweigh it.", "Where the asymmetry is near 1, Vzz's sign and axis say little.", "The remaining notes are on the crystal's structure and ground state.", "Its volume ends 5% smaller than in the measured structure from which it began. The calculation leaves out thermal and zero-point expansion.", "The magnetic order is undecided, since the lowest states are too close to rank with confidence. The spins lie 7.1 Å or more apart and hardly couple, so they would be paramagnetic at all but the lowest temperatures."]}, "run_times": {"this_property": ["r²SCAN+rVV10 single point with electric field gradients (41 atoms, 120 k-points, spin-polarised): 66 s on 16 vCPUs (AMD EPYC).", "r²SCAN+rVV10 single point (41 atoms, 120 k-points, spin-polarised): 72 s on 16 vCPUs (AMD EPYC).", "Together these used 37 vCPU-minutes."]}}